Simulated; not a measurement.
{"formula": "MnPt3Ge", "space_group": "P-1", "property": "plasma frequency and Fermi velocity", "method": {"name": "r²SCAN", "program": "The DFT code and BoltzTraP2 26.3.1", "known_error": "In our tests on 28 metals, its plasma frequencies missed the measured ones by 13% in the median and were mostly too high, most of all in the magnets Fe and FeSn, at 1.7 and 2.6 times the measured."}, "notes": ["BoltzTraP2 interpolated the bands from 2942 irreducible k-points. The sums over the Fermi surface are at 300 K, without spin–orbit coupling. The plasma frequency is Drude's, unscreened. All electrons are taken to have one mean free path λ, which isn't calculated. Correlations that make electrons heavier are left out.", "These are the figures of the magnetic order that is given, and can change much with that order.", "The remaining notes are on the crystal's structure and ground state.", "r²SCAN can give a metal moments that are too large, or that the real one lacks, and can choose the wrong order."], "values": {"plasma_frequency_eV": 3.64, "rms_fermi_velocity_1e5_m_per_s": 5.37, "resistivity_times_mean_free_path_1e-16_ohm_m2": 20.8, "lowest_plasma_frequency_eV": 2.95, "highest_plasma_frequency_eV": 4.11, "resistivity_times_mean_free_path_along_best_axis_1e-16_ohm_m2": 16.5, "resistivity_times_mean_free_path_along_worst_axis_1e-16_ohm_m2": 30.4}, "structure": {"cell": {"a": 4.684, "b": 4.671, "c": 7.537, "alpha": 80.95, "beta": 76.14, "gamma": 74.28}, "sites": [["Mn", "2i", 0.106, 0.3005, 0.1845], ["Pt", "2i", 0.0369, 0.7658, 0.3815], ["Pt", "2i", 0.296, 0.7973, 0.0014], ["Pt", "2i", 0.4553, 0.7275, 0.6215], ["Ge", "2i", 0.4094, 0.2125, 0.7509]], "relaxed_in": "r²SCAN", "starting_structure": "a calculated one from the Alexandria database"}, "ground_state": {"method": "r²SCAN", "program": "dft", "energy_above_hull_meV_per_atom": 97, "magnetic_order": "antiferromagnetic"}, "notes_on_the_results": {"notes": ["The plasma frequency is 4.11 eV at 16° from a, 3.77 at 20° from the normal to the ac plane and 2.95 at 16° from [1−1−1], with a root mean square of 3.64. On their own k-mesh, these sums have 0.27 states per eV and atom at the Fermi level.", "The resistivity times λ is 16.5 × 10⁻¹⁶ Ω m² at 11° from a, 19.8 at 17° from the normal to the ac plane and 30.4 at 15° from [1−1−1], with a harmonic mean of 20.8."]}, "run_times": {"this_property": ["r²SCAN single point with band energies, 19 runs (20 atoms, 330 k-points, spin-polarised): from 86 s (bands at 327 k-points) to 6.8 min (bands at 197 k-points) on 16 vCPUs, summing to 79 min.", "BoltzTraP2, band interpolation and Boltzmann transport, 4 runs (20 atoms, 16 bands): from 4 s (146 irreducible k-points) to 53 s (2,942 irreducible k-points) on 4 vCPUs (AMD EPYC), summing to 72 s.", "Together these used 21 vCPU-hours."]}}